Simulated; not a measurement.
{"formula": "Y2Ir3Al", "space_group": "R-3m", "property": "surface energy and work function", "of": {"face": "(0 0 0 1)", "termination": "half a plane of Al, with Y at 0.47 Å beneath it as cut"}, "method": {"name": "r²SCAN on a slab", "program": "dft", "known_error": "In our r²SCAN tests, work functions were 0.2 eV too low on average and up to 0.7 (37 faces of 16 crystals), and five elements' mean surface energies within 21% of measurement; compounds' are untested."}, "notes": ["The surface stress is rough: in our test on one face of a metal, it went from 0.8 to 1.9 N/m with the mesh and the thickness.", "The cut leaves half of one plane on each side, and a face that ends in a whole plane can have very different values.", "The cut breaks 22.3 Y–Ir (2.94 Å), 11.2 Ir–Al (2.56 Å), 11.2 Y–Al (3.25 Å) and 11.2 Y–Y (3.35 Å) bonds per nm², for the two new faces together.", "The slab is bare and stoichiometric. A learned potential (PET-OMat) chose its cut and starting positions, from which r²SCAN relaxed it. A reconstruction may have been missed, and no other thickness was tried.", "The values leave out spin–orbit coupling."], "structure": {"cell": {"a": 5.572, "c": 11.931}, "sites": [["Y", "6c", 0, 0, 0.3726], ["Ir", "9d", 0.5, 0, 0.5], ["Al", "3a", 0, 0, 0]], "relaxed_in": "r²SCAN", "starting_structure": "a calculated one from the Alexandria database", "slab": {"atoms": 48, "thickness_A": 15.9, "surface_cell": {"a": 5.57, "b": 9.65, "gamma": 90.0}}}, "values": {"surface_energy_J_per_m2": 1.91, "work_function_eV": 3.0, "tensile_surface_stress_averaged_over_directions_N_per_m": 4.1, "outer_atoms_move_out_from_slab_middle_A": {"Al": -0.14}}, "ground_state": {"method": "r²SCAN", "program": "dft", "energy_above_hull_meV_per_atom": 0, "magnetic_order": "none"}, "notes_on_the_results": {"notes": ["Another cut of this face gives 1.96 J/m², as the mean of its two sides."]}, "run_times": {"this_property": ["The learned potential PET-OMat, first guess at the structure, which DFT may not use (6 atoms): 20 s on 4 vCPUs (Intel Xeon).", "The learned potential PET-OMat, screening and relaxations of candidate slabs, 3 runs (at most 112 atoms): from 28 s (1 face) to 2.0 min (12 faces) on 16 vCPUs, summing to 3.3 min.", "r²SCAN relaxation in a fixed cell, 7 runs (cell with vacuum): from 11 s (24 atoms, 49 k-points, 4 steps) to 2.5 min (24 atoms, 56 k-points, 8 steps) on 16 vCPUs, summing to 8.2 min.", "r²SCAN single point, 10 runs: from 25 s (24 atoms, 121 k-points, cell with vacuum) to 5.8 min (48 atoms, 66 k-points, cell with vacuum) on 16 vCPUs, summing to 13 min.", "r²SCAN single point, 3 runs (6 atoms): from 80 s (1,700 k-points) to 4.3 min (1,980 k-points) on 4 vCPUs (Intel Xeon), summing to 7.0 min.", "Together these used 7.1 vCPU-hours.", "These runs were for 7 cuts of its faces together."]}}